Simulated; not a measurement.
{"formula": "Zn5Se4S", "space_group": "R3m", "property": "surface energy and band edges", "of": {"face": "(1 1 -2 6)", "terminations": ["Zn, with Se at 0.20 Å, Zn at 0.36 Å, Se at 0.56 Å, Zn at 0.78 Å and S at 0.95 Å beneath it as cut", "Se, with Zn at 0.20 Å, Se at 0.36 Å, Zn at 0.56 Å and S at 0.76 Å beneath it as cut"]}, "method": {"name": "r²SCAN on a slab", "program": "dft"}, "notes": ["The cut breaks 8.7 Zn–Se (2.44 to 2.45 Å) and 1.7 Zn–S (2.39 Å) bonds per nm², for the two new faces together.", "The slab's two sides differ, so its energy and stress are their means, and any pair of numbers is in the order of the terminations.", "The slab is bare and stoichiometric. A learned potential (PET-OMat) chose its cut.", "The remaining notes are on the crystal's structure and ground state.", "The gap in r²SCAN is typically 20 to 30% too narrow, by our tests."], "caution": "Some of these results are doubtful; see the notes after them.", "structure": {"cell": {"a": 3.967, "c": 48.6}, "sites": [["Zn", "3a", 0, 0, 0], ["Zn", "3a", 0, 0, 0.1978], ["Zn", "3a", 0, 0, 0.3956], ["Zn", "3a", 0, 0, 0.5988], ["Zn", "3a", 0, 0, 0.7968], ["Se", "3a", 0, 0, 0.1474], ["Se", "3a", 0, 0, 0.5484], ["Se", "3a", 0, 0, 0.7464], ["Se", "3a", 0, 0, 0.9495], ["S", "3a", 0, 0, 0.3476]], "relaxed_in": "r²SCAN", "starting_structure": "a calculated one from the Materials Project", "slab": {"atoms": 90, "thickness_A": 17.3, "surface_cell": {"a": 6.87, "b": 16.84, "gamma": 82.2}}}, "values": {"mean_surface_energy_J_per_m2": null, "ionisation_energy_eV": null, "electron_affinity_eV": null}, "ground_state": {"method": "r²SCAN", "program": "dft", "energy_above_hull_meV_per_atom": 8, "magnetic_order": "none"}, "notes_on_the_results": {"notes": ["As cut, the slab has an electric field inside, from a polar cut or from charge that passes between its sides, and it wasn't relaxed. Another termination of this face needn't have one. Such a field tilts a slab's levels, and makes its energy depend on its thickness. So its figures are unreliable, and none is given as a value."], "on_the_method": {"known_error": "None applies, since it gives no value."}}, "run_times": {"this_property": ["The learned potential PET-OMat, first guess at the structure, which DFT may not use (10 atoms): 9 s on 4 vCPUs (AMD EPYC).", "The learned potential PET-OMat, screening and relaxations of candidate slabs, 4 runs (at most 128 atoms): from 47 s (1 face) to 4.0 min (14 faces) on 16 vCPUs, summing to 7.3 min.", "r²SCAN relaxation in a fixed cell, 4 runs (cell with vacuum): from 59 s (60 atoms, 3 k-points, 4 steps) to 2.1 min (90 atoms, 5 k-points, 4 steps) on 16 vCPUs (Intel Xeon), summing to 5.9 min.", "r²SCAN single point, 16 runs: from 38 s (60 atoms, 4 k-points, cell with vacuum) to 13 min (90 atoms, 32 k-points, cell with vacuum) on 16 vCPUs (Intel Xeon), summing to 74 min.", "r²SCAN single point, 5 runs: from 29 s (10 atoms, 78 k-points) to 1.7 min (60 atoms, 2 k-points, cell with vacuum) on 4 vCPUs (Intel Xeon), summing to 3.7 min.", "r²SCAN single point with band energies, 2 runs (90 atoms, 6 k-points, cell with vacuum): 6.7 min (bands at 17 k-points) and 7.7 min (bands at 15 k-points) on 16 vCPUs (Intel Xeon).", "r²SCAN single point with band energies (10 atoms, 49 k-points, bands at 1 k-point): 12 s on 4 vCPUs (Intel Xeon).", "HSE06 single point, 3 runs: from 25 s (10 atoms, 49 k-points) to 7.6 min (60 atoms, 4 k-points, cell with vacuum) on 16 vCPUs (Intel Xeon), summing to 11 min.", "Together these used 30 vCPU-hours.", "These runs were for 6 cuts of its faces together."]}}